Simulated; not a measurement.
{"formula": "Rb2NaGaAs2", "space_group": "Ibam", "property": "spin–orbit splittings at the band edges", "method": {"name": "r²SCAN with spin–orbit coupling", "program": "dft", "known_error": "In our tests on 11 semiconductors with no atom heavier than tellurium, r²SCAN's split-off energies were typically 5% under the measured ones (in Carrier and Wei, arXiv:cond-mat/0403409), while its gaps are usually too narrow, and its spin splittings have had only one test against measurement (Sakano et al., arXiv:1205.3005)."}, "notes": ["The bands, and so the gap, were made self-consistent with spin–orbit coupling, with no atom moved.", "The crystal has an inversion, which with time reversal keeps every level twofold, so no band's spins are split.", "Coordinates of k are in the reciprocal axes of the conventional cell.", "The remaining notes are on the crystal's structure and ground state.", "The gap in r²SCAN+rVV10 is typically 20 to 30% too narrow, by our tests."], "values": {"r²SCAN_gap_without_the_coupling_eV": 1.39, "r²SCAN_gap_with_the_coupling_eV": 1.35, "valence_top_at": "near k = (0, 0.75, 0)", "conduction_bottom_at": "Γ", "valence_spin_splitting_meV": 0, "valence_spin_splitting_coefficient_α_eV_Å": 0, "conduction_spin_splitting_meV": 0, "conduction_spin_splitting_coefficient_α_eV_Å": 0}, "structure": {"cell": {"a": 6.783, "b": 15.33, "c": 6.604}, "sites": [["Rb", "8j", 0.2352, 0.1726, 0], ["Na", "4a", 0, 0, 0.25], ["Ga", "4b", 0.5, 0, 0.25], ["As", "8j", 0.2021, 0.4101, 0]], "relaxed_in": "r²SCAN+rVV10", "starting_structure": "a calculated one, made by putting other elements into a structure from the Materials Project or the Crystallography Open Database and relaxing it with the learned potential PET-OMat"}, "ground_state": {"method": "r²SCAN+rVV10", "program": "dft", "energy_above_hull_meV_per_atom": 0, "magnetic_order": "none"}, "notes_on_the_results": {"notes": ["Without the coupling, neither edge is a threefold level that lies clear of the other bands, so no split-off energy is given."]}, "run_times": {"this_property": ["r²SCAN single point, 2 runs (12 atoms): 15 s (32 k-points) and 27 s (120 k-points) on 4 vCPUs (Intel Xeon).", "r²SCAN single point with band energies (12 atoms, 32 k-points, bands at 61 k-points): 12 s on 16 vCPUs (Intel Xeon).", "r²SCAN single point with band energies (12 atoms, 32 k-points, bands at 15 k-points): 32 s on 4 vCPUs (Intel Xeon).", "r²SCAN+SOC single point with band energies (12 atoms, 32 k-points, with a search for the band edges over many further k-points): 22 s on 16 vCPUs (Intel Xeon).", "Together these used 14 vCPU-minutes."]}}